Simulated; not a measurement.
{"formula": "Fe2B2O5", "space_group": "P-1", "property": "relaxed structure and ground state", "method": {"name": "PBE", "program": "VASP 6.6.1", "in_general": "The crystal is relaxed with density functional theory in VASP, a plane-wave PAW code, using PBE, a GGA functional, with spin. DFT starts from a learned potential's guess (PET-MAD or PET-OMat) where that lies near the starting structure, and from the starting structure too where the guess goes far. A few collinear magnetic orders are tried wherever a moment survives, and the relaxation keeps the starting symmetry unless such an order lowers it. All this is at 0 K, for perfectly ordered crystals, without zero-point energy, spin–orbit coupling, a Hubbard U or long-range dispersion forces. VASP gives the energies, forces and stresses, and our own optimiser moves the atoms and the cell, with the stress corrected for the finite cutoff."}, "values": {"volume_Å3_per_atom": 9.91, "density_g_per_cm3": 3.97, "formation_energy_eV_per_atom": -1.693, "band_gap_eV": 0.26, "least_direct_gap_eV": 0.42, "magnetic_order": "antiferromagnetic", "net_spin_moment_μB_per_formula_unit": 0.0, "largest_atomic_spin_moment_μB": 3.37}, "structure": {"cell": {"a": 3.142, "b": 6.536, "c": 8.945, "alpha": 103.09, "beta": 88.6, "gamma": 94.14}, "sites": [["Fe", "2i", 0.199, 0.3649, 0.1154], ["Fe", "2i", 0.2105, 0.7832, 0.6729], ["B", "2i", 0.3243, 0.3097, 0.6334], ["B", "2i", 0.3519, 0.8683, 0.1672], ["O", "2i", 0.2683, 0.0728, 0.1677], ["O", "2i", 0.2545, 0.2734, 0.4814], ["O", "2i", 0.2925, 0.5039, 0.7333], ["O", "2i", 0.2664, 0.6942, 0.0528], ["O", "2i", 0.4449, 0.1431, 0.6956]], "relaxed_in": "PBE", "starting_structure": "a calculated one from the Materials Project", "before_relaxation": {"space_group": "P-1", "cell": {"a": 3.212, "b": 6.18, "c": 9.302, "alpha": 104.31, "beta": 90.26, "gamma": 91.57}, "sites": [["Fe", "2i", 0.241, 0.363, 0.1009], ["Fe", "2i", 0.2489, 0.7955, 0.6412], ["B", "2i", 0.3022, 0.3229, 0.6447], ["B", "2i", 0.3427, 0.8731, 0.1682], ["O", "2i", 0.2337, 0.0867, 0.178], ["O", "2i", 0.2376, 0.2768, 0.4969], ["O", "2i", 0.2536, 0.527, 0.7396], ["O", "2i", 0.2562, 0.6892, 0.0566], ["O", "2i", 0.4327, 0.1441, 0.703]]}}, "notes_on_the_results": {"notes": ["Relaxed Fe₂B₂O₅: space group P-1, 18 atoms in the primitive cell, 9.91 Å³ per atom, 3.97 g/cm³", "Neighbours: Fe1 and Fe2 have 6 O at 1.99 to 2.38 Å and 1 Fe at 2.59 Å [FeO₆ octahedron, uneven bonds, angles 60 to 107°]. B1 and B2 have 3 O at 1.35 to 1.42 Å. O1, O3 and O4 have 1 B at 1.36 to 1.39 Å and 3 Fe at 2.05 to 2.34 Å. O2 has 1 B at 1.35 Å and 2 Fe at 1.99 and 2.15 Å. O5 has 2 B at 1.41 and 1.42 Å (134° apart) and 1 Fe at 2.38 Å.", "Formation energy: −1.693 eV per atom, from ferromagnetic bcc Fe (space group Im-3m), α-rhombohedral B (space group R-3m) and O₂ molecules.", "Magnetism: antiferromagnetic, with no net moment. Spins are parallel out to 3.46 Å, and opposed in all of the Fe2–Fe2 pairs at 4.40 Å and in all at 4.70 Å. The spins form alternating (011) layers, 4.7 Å apart. The moments within atomic spheres, whose radii are about 0.4 of each atom's shortest bond and so grow with it, are Fe1 ±3.37, Fe2 ±3.34, O1 ±0.11, O2 ±0.08, O3 ±0.11, O4 ±0.08 μB.", "This is the lowest state found from 35 collinear starts. On the structure relaxed from parallel spins, rougher runs with fewer k-points give the states these energies in meV per Fe, by the share of pairs that are opposed: this order (none of Fe1–Fe2 at 2.59 Å, none of Fe1–Fe1 at 3.32 Å, all of Fe2–Fe2 at 4.40 Å and all of Fe1–Fe2 at 4.83 Å), −11.0; none of Fe1–Fe2 at 2.59 Å, all of Fe1–Fe1 at 3.32 Å, all of Fe2–Fe2 at 4.40 Å and none of Fe1–Fe2 at 4.83 Å, −8.5; none of Fe1–Fe2 at 2.59 Å, none of Fe1–Fe1 at 3.32 Å, all of Fe2–Fe2 at 4.40 Å and none of Fe1–Fe2 at 4.83 Å, −7.3; parallel, 0; all of Fe1–Fe2 at 2.59 Å, none of Fe1–Fe1 at 3.32 Å, none of Fe2–Fe2 at 4.40 Å and all of Fe1–Fe2 at 4.83 Å, +286. With the full k-points, and relaxed only where that promised a gain, this state lies 11.2 meV per Fe below parallel spins. Relaxing this order promised next to no gain, so its structure is the one to which the parallel start relaxed. The list leaves out further states, from −7.2 up.", "Band gap (PBE): 0.26 eV, indirect. The least direct gap is 0.42 eV. That is in the zone of the magnetic cell, which is twice as large as the crystal's primitive cell and folds its bands."]}, "run_times": {"this_calculation": ["The learned potential PET-OMat, first guess at the structure, which DFT may not use (18 atoms): 10 s on 4 vCPUs (AMD EPYC).", "VASP, PBE single point, 45 runs: from 38 s (18 atoms, 48 k-points, light settings) to 55 min (36 atoms, 24 k-points, spin-polarised, light settings) on 32 vCPUs, summing to 6.9 h.", "The learned potential PET-OMat, finite-difference Hessian to precondition DFT's relaxation, 2 runs (18 atoms): 11 to 16 s each on 4 vCPUs (AMD EPYC).", "VASP, PBE relaxation, 2 runs (18 atoms, spin-polarised): 2.5 min (60 k-points, 2 steps) and 45 min (120 k-points, 14 steps) on 32 vCPUs (Intel Xeon).", "VASP, PBE single point with band energies (36 atoms, 60 k-points, bands at 238 k-points, spin-polarised): 59 min on 32 vCPUs (AMD EPYC).", "Together these used 278 vCPU-hours."]}}